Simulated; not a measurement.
{"formula": "Ba2SrGa2Si2", "space_group": "Immm", "property": "orbital make-up of the electronic states", "method": {"name": "r²SCAN, with Löwdin's projections of the states", "program": "our DFT code", "known_error": "In our tests on 61 crystals, our DFT code and VASP agreed within 0.05 eV on a centre and 1 point on a share nine times in ten, but another choice of orbitals often changes a share by 10 to 60% of itself, and typically moves a centre by 0.1 eV, or by 0.3 for an early metal's d and 0.7 for a metal's p."}, "notes": ["Our DFT code projects the states on free atoms' orbitals, made orthogonal by Löwdin's method, and our own script averages over energy, so counts and shares are approximate.", "A shell's centre is the mean energy of the middle 80% of its filled states, over all its element's atoms, and its marks are the means around their 10% and 90% points. Its count includes its share of the bonds, so a formally empty shell has one too.", "Energies are from the Fermi level, and states are counted down to −17 eV. A shell may have gaps between its marks, so its centre is a mean and needn't be a level. Weight in a distant band can pull a mark far out, and the centre too.", "Densities of states are of both spins, and are converged to about 5%, except beside narrow peaks and in dips. Those at the Fermi level are averaged over about 0.1 eV, so beside a steep edge they take in its tail.", "The rest of the states lies in shells that aren't named, such as most elements' outer s, or in no orbital, as between the atoms. Most metals' empty p shells aren't projected on, so their neighbours' counts and shares take in part of that weight.", "The empty d shells of Ba and Sr are projected on for the shares, and not for the counts.", "The d shells of Ba and Sr are wide enough to take in part of the neighbours' states, so their weight at the Fermi level can be too high.", "These states are calculated without spin–orbit coupling, which would split Ba 5p."], "structure": {"cell": {"a": 4.223, "b": 4.905, "c": 19.766}, "sites": [["Ba", "4i", 0, 0, 0.1826], ["Sr", "2b", 0, 0.5, 0.5], ["Ga", "4j", 0.5, 0, 0.4385], ["Si", "4i", 0, 0, 0.3708]], "relaxed_in": "r²SCAN", "starting_structure": "a calculated one, made by putting other elements into a structure from the Materials Project or the Crystallography Open Database and relaxing it with the learned potential PET-OMat"}, "values": {"filled_shells": {"Ba 5p": {"electrons_per_atom": 6.0, "centre_eV": -14.11, "lower_mark_eV": -14.4, "upper_mark_eV": -13.7}, "Ga 4s": {"electrons_per_atom": 1.2, "centre_eV": -6.91, "lower_mark_eV": -9.2, "upper_mark_eV": -3.3}, "Ga 4p": {"electrons_per_atom": 2.6, "centre_eV": -2.87, "lower_mark_eV": -7.7, "upper_mark_eV": -0.7}, "Si 3p": {"electrons_per_atom": 3.6, "centre_eV": -2.0, "lower_mark_eV": -5.3, "upper_mark_eV": -0.8}}, "states_at_the_fermi_level_per_eV_per_atom": 0.29, "mean_states_per_eV_per_atom_in_ranges_from_the_fermi_level": {"−1.5 to 0 eV": 0.51, "−0.3 to 0 eV": 0.31, "0 to 0.3 eV": 0.3, "0 to 1.5 eV": 0.55}, "shares_at_the_fermi_level_percent": {"Ba 5d": 42, "Ga 4p": 19, "Sr 4d": 18, "Si 3p": 12, "Ga 4s": 3, "the rest": 6}, "states_at_the_fermi_level_per_eV_per_atom_of_its_element": {"Ba 5d": 0.43, "Sr 4d": 0.37, "Ga 4s": 0.026, "Ga 4p": 0.19, "Si 3p": 0.12}}, "ground_state": {"method": "r²SCAN", "program": "our DFT code", "energy_above_hull_meV_per_atom": 2, "magnetic_order": "none"}, "notes_on_the_results": {"notes": ["Within 1.5 eV of the Fermi level the density of states, per eV and atom and averaged over about 0.1 eV, is highest (0.96) at +0.90 eV. It stays above half of that from +0.43 to +1.08 eV. Within 1.5 eV of the Fermi level it is lowest (0.24) at −0.35 eV."]}, "run_times": {"this_property": ["Our DFT code, r²SCAN single point with density of states, 2 runs (7 atoms, 9×9×9 k-mesh, 16×16×16 k-mesh for the density of states): 36 to 44 s each on 16 vCPUs (AMD EPYC).", "Of these, the runs added for the analysis of the shells (methods run: r²SCAN) used 12 vCPU-minutes.", "Of these, the runs added for the analysis of the Fermi level (methods run: r²SCAN) used 9.6 vCPU-minutes.", "A calculation may also rest on runs that weren't added for it."]}}